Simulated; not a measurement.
{"formula": "CaCr2F12", "space_group": "P-1", "property": "band gap and magnetic moments under pressure", "method": {"name": "r²SCAN+U+rVV10 (U = 1 eV on Cr), from cells of slightly less and more volume with the shape and atoms relaxed, at 0 K", "program": "dft", "known_error": "In our tests of r²SCAN on nine mostly stiff crystals without moments, the gap's dE/d ln V was on average 1.0 eV from the measured one and its dE/dP 7 meV per GPa, though a soft crystal's error per GPa can be many times that, and those tests say nothing of a magnet's slopes."}, "notes": ["Its molecules, chains or layers are only weakly bound to one another, so the modulus, and any slope per GPa, is rough.", "The remaining notes are on the crystal's structure and ground state.", "In our tests on five chlorides and bromides, the gap in r²SCAN with a U was up to 1.5 eV too narrow. We have tested no fluoride, whose gap may be several eV too narrow.", "r²SCAN+U+rVV10 can choose the wrong magnetic order, or give one to a crystal that really has none."], "caution": "Some of these results are doubtful; see the notes after them.", "values": {"gap_slope_with_pressure_meV_per_GPa": -20.7, "gap_slope_with_log_volume_eV": 0.38, "least_direct_gap_slope_with_log_volume_eV": 0.59, "log_moment_slope_with_log_volume": 0.02, "hydrostatic_bulk_modulus_GPa": 18.2}, "structure": {"cell": {"a": 4.861, "b": 5.341, "c": 8.671, "alpha": 74.8, "beta": 90.55, "gamma": 64.96}, "sites": [["Ca", "1a", 0, 0, 0], ["Cr", "2i", 0.2441, 0.5215, 0.7241], ["F", "2i", 0.0161, 0.2752, 0.1542], ["F", "2i", -0.0031, 0.7358, 0.549], ["F", "2i", 0.0424, 0.2988, 0.7719], ["F", "2i", 0.4161, 0.7449, 0.7138], ["F", "2i", 0.4871, 0.2878, 0.6303], ["F", "2i", 0.5042, 0.718, 0.0821]], "relaxed_in": "r²SCAN+U+rVV10 (U = 1 eV on Cr)", "starting_structure": "a calculated one from the Materials Project"}, "ground_state": {"method": "r²SCAN+U+rVV10", "program": "dft", "energy_above_hull_meV_per_atom": 0, "band_gap_eV": 0.85, "magnetic_order": "ferromagnetic", "kind_of_order_is_decided_in_this_method": false}, "notes_on_the_results": {"notes": ["With 2% less and more volume (steps of 0.02 in ln V), and the shape and atoms relaxed, in the same magnetic order, the pressure changes by +0.40 and −0.33 GPa, which is a bulk modulus of 18.2 GPa. Each 1% of volume changes a by 0.53%, b by 0.33% and c by 0.17%, and the angles too.", "The r²SCAN+U+rVV10 gap changes by −7 meV when squeezed and by +8 meV when stretched, so dE/d ln V is 0.38 eV and dE/dP is −20.7 meV per GPa.", "The least direct gap changes by −12 meV when squeezed and by +12 meV when stretched, so its dE/d ln V is 0.59 eV and its dE/dP is −32.4 meV per GPa.", "The integral of the spin density's size, which is 0.17 μB per atom, changes by −0.05% when squeezed and by +0.04% when stretched, so d ln m/d ln V is 0.02. The net moment doesn't change.", "A slope of under 1 eV in the volume is within the method's error, so even its sign is unsure.", "The remaining notes are on the crystal's structure and ground state.", "The magnetic order is undecided, since the lowest states are too close to rank with confidence."]}, "run_times": {"this_property": ["r²SCAN+U+rVV10 relaxation in a fixed cell, 11 runs (15 atoms, 224 k-points, spin-polarised): from 30 s (1 step) to 1.8 min (6 steps) on 16 vCPUs (AMD EPYC), summing to 12 min.", "r²SCAN+U+rVV10 single point with band energies, 3 runs (15 atoms, 224 k-points, bands at 91 k-points, spin-polarised): 33 to 36 s each on 16 vCPUs (AMD EPYC), summing to 1.7 min.", "Together these used 3.8 vCPU-hours."]}}